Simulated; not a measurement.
{"formula": "LaAl2", "space_group": "Fd-3m", "property": "a first look at the mean thermal expansion and, from orthorhombic up, each axis's", "method": {"name": "quasi-harmonic phonons in a learned potential, starting from the crystal as relaxed in r²SCAN", "program": "the learned potential PET-MAD", "settings": {"potential": "PET-MAD"}, "run_in": "PET-MAD", "by_quantity": ["bulk modulus: PET-MAD, Reuss's bound at 300 K, on a structure that the potential relaxed and DFT didn't", "Grüneisen parameter, linear thermal expansion: PET-MAD, quasi-harmonic to first order, on a structure that the potential relaxed and DFT didn't, at 300 K", "heat capacity: PET-MAD, quasi-harmonic to first order, at constant pressure, on a structure that the potential relaxed and DFT didn't, at 300 K"], "in_general": "The potential, not DFT, relaxes the crystal, whose phonons are calculated with it pulled and pushed. Grüneisen's relation gives the expansion, at the volume of 0 K. A potential's phonons can change erratically with strain. Which axis expands most is often wrong. The potential gives the forces and stresses. Our own scripts relax the crystal and take its compliance and force constants by finite differences, phonopy interpolates those, and the scripts sum over the modes.", "caveats": ["This first-order formula was chosen here over the full quasi-harmonic one because it matched measured expansions better, and this crystal may have been among those compared."]}, "structure": {"origin_choice": 2, "cell": {"a": 8.134}, "sites": [["La", "8a", 0.125, 0.125, 0.125], ["Al", "16d", 0.5, 0.5, 0.5]], "relaxed_in": "r²SCAN", "starting_structure": "a calculated one from the Materials Project"}, "values": {"mean_linear_thermal_expansion_at_300_K_by_a_learned_potential_in_10⁻⁶/K": 25.1, "mean_linear_thermal_expansion_from_300_to_1000_K_by_a_learned_potential_in_10⁻⁶/K": null, "mean_Grüneisen_parameter_at_300_K_by_a_learned_potential": 2.23, "thermal_pressure_coefficient_at_300_K_by_a_learned_potential_in_MPa/K": 3.85, "Reuss_bulk_modulus_at_300_K_by_a_learned_potential_in_GPa": "48.8 (and 52.1 at 0 K without vibrations)", "heat_capacity_at_constant_pressure_at_300_K_by_a_learned_potential_in_J/(K·mol_of_atoms)": 24.9, "thermal_expansion_along_a_at_300_K_by_a_learned_potential_in_10⁻⁶/K": 25.1, "thermal_expansion_along_b_at_300_K_by_a_learned_potential_in_10⁻⁶/K": 25.1, "thermal_expansion_along_c_at_300_K_by_a_learned_potential_in_10⁻⁶/K": 25.1}, "notes_on_the_results": {"notes": ["Thermal expansion, quasi-harmonic to first order, in the learned potential PET-MAD, which learned r²SCAN. The potential itself relaxed the crystal, to 22.61 Å³ per atom, and every value here is for that structure, which DFT didn't relax. The phonons are on a dense mesh, with the crystal pulled and pushed a little. It leaves out electrons, spins, defects, melting and other changes of phase, and any anharmonicity beyond the modes' shift with strain.", "At 300 K the mean linear coefficient is 25.1 × 10⁻⁶/K. The mean coefficient is 17.9 at 100 K, 23.7 at 200 K, 25.7 at 400 K, 25.9 at 500 K and 26.2 at 700 K. By 1000 K its mean length has changed by over 1.7%, beyond which this first-order theory isn't trusted. At face value, and if the crystal stays solid, it gives an average of 26.0 from 300 to 1000 K, which isn't counted as a result. The modes and the stiffness are kept as at 0 K, so a real crystal's coefficient usually rises further when hot.", "At 300 K the coefficient is the mean Grüneisen parameter, 2.23, times the heat capacity, 1.73 J/(K cm³), over three times the bulk modulus, 51.0 GPa by Reuss's bound, all at the volume that zero-point motion gives at 0 K. The first two multiply to the thermal pressure coefficient, by which the pressure rises at fixed volume: 3.85 MPa/K.", "The lowest third of the modes, at 76 cm⁻¹ on average and with 94% of their kinetic energy on La, have a Grüneisen parameter of 2.30, and add 9.0 × 10⁻⁶/K to the mean coefficient. For the middle third (175 cm⁻¹, 96% on Al) those are 2.18 and 8.1, and for the highest (210 cm⁻¹, 97% on Al) 2.20 and 8.0.", "Zero-point motion changes the static crystal's volume by +0.85%, and warming to 300 K by a further +1.65%. That takes the bulk modulus from the static crystal's 52.1 GPa to 48.8. The heat capacity at 300 K is 23.7 J/(K·mol of atoms) at constant volume, and 24.9 at constant pressure."]}, "run_times": {"this_calculation": ["The learned potential PET-MAD, relaxation (6 atoms): 14 s on 4 vCPUs (Intel Xeon).", "The learned potential PET-MAD, relaxation, and quasi-harmonic phonons in supercells (6-atom unit cell): 48 s on 4 vCPUs (Intel Xeon).", "Together these used 4.1 vCPU-minutes."]}}